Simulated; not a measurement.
{"material": "amorphous Tb₀.₈Si₀.₂O₁.₆ on GaN", "family": "amorphous insulators on GaN and silicon carbide", "design": {"channel": "GaN", "host": "Tb", "guest": "Si", "share": 0.2, "nitrogen": 0}, "what": "one cell of amorphous Tb₀.₈Si₀.₂O₁.₆", "formula": "Tb32O64Si8", "method": "Quenched from the melt with the learned potential PET-MAD, which also gave the vibrations, and relaxed with its cell in r²SCAN (our DFT code). The gap with vibrations is from one snapshot, so its difference from the gap at rest is noisy. A gap is at Γ. It passes over one filled level for every 20 anions, and up to as many empty ones that are spread over fewer than ten atoms. The optical permittivity is from r²SCAN in VASP.", "check_against_measurements": {"summary": "Barriers for holes were compared with 18 photoemission values from three groups, mostly of simple oxides on GaN. A change of insulator within one group's values was 0.63 eV off, against 1.03 eV for predicting no change, but among the metal oxides alone it was hardly better than predicting no change. Barriers for electrons failed the same check (1.6 eV off, no better than no change), and oxynitrides, the interface's own dipole and the other properties are unchecked.", "properties": {"barrier for holes": {"bar": "missed, with an error in a change of 0.63 eV, where 0.5 was allowed and predicting no change gives 1.03", "least_change_taken_as_resolved": "0.65 eV"}}, "failed": {"barrier for electrons": "an error in a change of 1.63 eV, against a bar of 0.50 and 1.60 for predicting no change"}}, "known_limit": "Against 12 measured cases on GaN and SiC, ten of this method's conduction edges were within about 0.8 eV, as often high as low. MgO's was about 3 eV too low, and that of an oxide of Al and Ti 1.5 eV too high. So a change in the barrier for electrons between insulators was no better than predicting none. Where our DFT code holds a lanthanide's 4f shell in the core, it uses pslibrary's PAW files with an added f projector. That projector was set by agreement with VASP, so a repeat in VASP isn't wholly independent.", "caveats": ["The learned potential treated Tb as Y. DFT has Tb with its 4f shell in the core, so the edges leave out any 4f levels.", "By our own rule, a cell is partly crystallised if its cations' strongest Bragg peak is over half a perfect crystal's. Glassy ones have 0.15 to 0.4 of it, and some lie between.", "The hybrid's gaps of these glasses can miss those of real films by about 2 eV either way. Silica's is 9.9 eV against a measured 8.9 (Afanas'ev and Stesmans, 2000), and MgO's barriers on GaN are 2.3 eV for holes and 0.1 for electrons, against a measured 1.2 and 2.8 (Supardan and colleagues, 2019)."], "quench_ps": 14.1, "partly_crystallised": false, "density_g_cm3": 7.044, "optical_permittivity_zz": 3.591, "gap_ev": {"r2scan": 4.319, "hse06": 5.323, "dielectric_dependent_pbe0": 6.316, "dielectric_dependent_pbe0_with_vibrations": 6.099}, "cations": {"Si": {"anions_around": 4.0, "median_bond_angstrom": 1.631}, "Tb": {"anions_around": 6.562, "median_bond_angstrom": 2.318}}, "largest_force_left_ev_angstrom": 0.034, "structure_from_learned_potential": {"lattice_angstrom": [[11.408, 0.0, 0.0], [0.0, 11.408, 0.0], [0.0, 0.0, 11.408]], "sites_fractional": [["Si", 0.6756, 0.1288, 0.4153], ["O", 0.5738, 0.7111, 0.6998], ["O", 0.2758, 0.6076, 0.283], ["Tb", 0.7813, 0.3221, 0.9486], ["Tb", 0.0921, 0.2218, 0.3877], ["O", 0.0209, 0.1913, 0.5553], ["O", 0.1531, 0.0553, 0.9849], ["Tb", 0.787, 0.8457, 0.0632], ["O", 0.4518, 0.1603, 0.6041], ["O", 0.1306, 0.9177, 0.4836], ["O", 0.1852, 0.8873, 0.8228], ["Tb", 0.3727, 0.3404, 0.9158], ["O", 0.4643, 0.9206, 0.7624], ["O", 0.6478, 0.8442, 0.5225], ["Tb", 0.4275, 0.8094, 0.0961], ["Si", 0.8215, 0.9134, 0.8055], ["Tb", 0.2915, 0.3933, 0.1877], ["O", 0.5254, 0.4271, 0.819], ["Si", 0.2426, 0.007, 0.5123], ["Tb", 0.2606, 0.49, 0.4522], ["O", 0.0248, 0.7325, 0.3451], ["Si", 0.2214, 0.5917, 0.97], ["Tb", 0.5807, 0.3299, 0.1912], ["O", 0.7714, 0.056, 0.3397], ["O", 0.9057, 0.4938, 0.4143], ["O", 0.2402, 0.2612, 0.0637], ["O", 0.4462, 0.4195, 0.0779], ["Tb", 0.0963, 0.6365, 0.1921], ["O", 0.7565, 0.6365, 0.5609], ["O", 0.9887, 0.2905, 0.7782], ["O", 0.0127, 0.73, 0.6834], ["O", 0.389, 0.9929, 0.0235], ["Tb", 0.0907, 0.2288, 0.9539], ["Tb", 0.3072, 0.0436, 0.8405], ["O", 0.322, 0.5355, 0.8891], ["Tb", 0.5614, 0.5636, 0.9685], ["O", 0.1085, 0.4183, 0.3165], ["O", 0.8293, 0.3701, 0.6288], ["Tb", 0.9722, 0.648, 0.5102], ["Si", 0.9632, 0.4269, 0.3024], ["O", 0.7291, 0.2118, 0.8042], ["Si", 0.4641, 0.7791, 0.7798], ["Tb", 0.5202, 0.9876, 0.5855], ["Tb", 0.5803, 0.0619, 0.9854], ["Tb", 0.1659, 0.2866, 0.6559], ["O", 0.1072, 0.6151, 0.8859], ["Tb", 0.4608, 0.5399, 0.6579], ["O", 0.1785, 0.5003, 0.0698], ["O", 0.7227, 0.9597, 0.8943], ["Tb", 0.2842, 0.7661, 0.4094], ["Tb", 0.6285, 0.8839, 0.3113], ["Tb", 0.1046, 0.8677, 0.9995], ["Tb", 0.0683, 0.9112, 0.6834], ["O", 0.752, 0.6652, 0.9862], ["O", 0.4897, 0.7451, 0.914], ["O", 0.4041, 0.2098, 0.2261], ["O", 0.3543, 0.9176, 0.5185], ["O", 0.9179, 0.9626, 0.1358], ["O", 0.2356, 0.2345, 0.8216], ["O", 0.6075, 0.9206, 0.1198], ["O", 0.0693, 0.1069, 0.2433], ["O", 0.1672, 0.6453, 0.5174], ["O", 0.5378, 0.6512, 0.1314], ["O", 0.2142, 0.061, 0.6423], ["O", 0.8671, 0.4762, 0.8334], ["O", 0.4099, 0.6225, 0.485], ["O", 0.916, 0.2935, 0.3062], ["Tb", 0.4826, 0.5959, 0.3064], ["O", 0.356, 0.7103, 0.7214], ["O", 0.5525, 0.0543, 0.3994], ["Tb", 0.7212, 0.4382, 0.4754], ["Tb", 0.5714, 0.2652, 0.7126], ["O", 0.9254, 0.2498, 0.0376], ["O", 0.686, 0.441, 0.0623], ["O", 0.9816, 0.7251, 0.0662], ["O", 0.5646, 0.4045, 0.5744], ["O", 0.1872, 0.8865, 0.1935], ["O", 0.6474, 0.262, 0.3723], ["O", 0.7585, 0.7673, 0.2404], ["O", 0.9235, 0.8567, 0.8881], ["O", 0.4128, 0.4128, 0.3404], ["O", 0.7735, 0.8078, 0.7206], ["Tb", 0.0289, 0.9172, 0.2887], ["Tb", 0.8587, 0.1762, 0.6573], ["O", 0.9381, 0.5067, 0.1889], ["O", 0.2475, 0.7167, 0.036], ["O", 0.4508, 0.8002, 0.2976], ["O", 0.8959, 0.0004, 0.7211], ["Tb", 0.2643, 0.0825, 0.1568], ["O", 0.2853, 0.4598, 0.6498], ["Tb", 0.7621, 0.5895, 0.1718], ["Tb", 0.9189, 0.6586, 0.8831], ["Tb", 0.4169, 0.2279, 0.4208], ["Si", 0.9292, 0.4125, 0.7224], ["O", 0.6833, 0.1931, 0.0881], ["O", 0.6527, 0.497, 0.3043], ["O", 0.2595, 0.0915, 0.3993], ["O", 0.6981, 0.1307, 0.5576], ["Si", 0.6907, 0.7481, 0.6184], ["O", 0.0358, 0.4791, 0.6562], ["O", 0.4712, 0.1777, 0.8697], ["Tb", 0.1854, 0.6197, 0.7101], ["Tb", 0.8699, 0.1433, 0.1826], ["O", 0.2427, 0.3009, 0.48]]}, "structure_after_r2scan": {"lattice_angstrom": [[10.978, -0.395, 0.046], [-0.395, 11.703, 0.061], [0.046, 0.061, 11.637]], "sites_fractional": [["Si", 0.6686, 0.1257, 0.4097], ["O", 0.6095, 0.747, 0.7121], ["O", 0.2773, 0.61, 0.2905], ["Tb", 0.7802, 0.3179, 0.9521], ["Tb", 0.0928, 0.2117, 0.3975], ["O", 0.015, 0.1988, 0.5649], ["O", 0.1493, 0.0385, 0.9737], ["Tb", 0.7679, 0.8353, 0.0586], ["O", 0.4536, 0.1627, 0.605], ["O", 0.1026, 0.914, 0.4917], ["O", 0.1882, 0.8658, 0.8237], ["Tb", 0.3633, 0.3389, 0.905], ["O", 0.4748, 0.9299, 0.7686], ["O", 0.6512, 0.8679, 0.5168], ["Tb", 0.4244, 0.8109, 0.0963], ["Si", 0.8381, 0.9399, 0.8218], ["Tb", 0.2838, 0.381, 0.18], ["O", 0.527, 0.433, 0.8073], ["Si", 0.2275, 0.9958, 0.521], ["Tb", 0.2724, 0.4912, 0.4497], ["O", 0.0318, 0.7269, 0.3439], ["Si", 0.2208, 0.5856, 0.9733], ["Tb", 0.5774, 0.333, 0.1847], ["O", 0.7672, 0.0592, 0.3376], ["O", 0.92, 0.4825, 0.4243], ["O", 0.2255, 0.253, 0.0454], ["O", 0.4449, 0.4032, 0.0656], ["Tb", 0.1075, 0.6395, 0.1929], ["O", 0.7856, 0.6909, 0.5689], ["O", 0.9704, 0.2974, 0.7831], ["O", 0.0133, 0.7147, 0.6952], ["O", 0.3875, 0.9937, 0.017], ["Tb", 0.0717, 0.1957, 0.9302], ["Tb", 0.3064, 0.0419, 0.8327], ["O", 0.3299, 0.541, 0.8969], ["Tb", 0.5529, 0.5629, 0.9664], ["O", 0.1187, 0.3993, 0.3223], ["O", 0.8077, 0.3567, 0.6351], ["Tb", 0.9765, 0.6465, 0.5131], ["Si", 0.9715, 0.4168, 0.3122], ["O", 0.7143, 0.1967, 0.8161], ["Si", 0.4863, 0.7921, 0.7866], ["Tb", 0.5145, 0.9936, 0.5857], ["Tb", 0.5808, 0.0682, 0.9731], ["Tb", 0.1556, 0.314, 0.6583], ["O", 0.1047, 0.5993, 0.8881], ["Tb", 0.4845, 0.5523, 0.6504], ["O", 0.179, 0.499, 0.0764], ["O", 0.7263, 0.9589, 0.9042], ["Tb", 0.2941, 0.7599, 0.4113], ["Tb", 0.6329, 0.8901, 0.3085], ["Tb", 0.1059, 0.8536, 0.9978], ["Tb", 0.0561, 0.8992, 0.6979], ["O", 0.742, 0.6599, 0.9791], ["O", 0.5043, 0.7578, 0.9187], ["O", 0.3811, 0.2129, 0.2308], ["O", 0.3426, 0.9142, 0.5197], ["O", 0.903, 0.9515, 0.1448], ["O", 0.2242, 0.2295, 0.8058], ["O", 0.6067, 0.926, 0.1191], ["O", 0.0675, 0.1016, 0.2459], ["O", 0.1773, 0.6424, 0.5245], ["O", 0.4998, 0.6405, 0.1214], ["O", 0.2088, 0.0354, 0.6529], ["O", 0.8475, 0.4751, 0.8263], ["O", 0.4291, 0.6277, 0.4802], ["O", 0.9059, 0.2878, 0.3151], ["Tb", 0.5065, 0.6027, 0.3016], ["O", 0.3833, 0.7126, 0.7211], ["O", 0.5389, 0.0505, 0.3979], ["Tb", 0.7256, 0.4017, 0.4544], ["Tb", 0.5743, 0.2766, 0.7098], ["O", 0.9267, 0.2463, 0.0385], ["O", 0.6918, 0.4433, 0.0579], ["O", 0.9658, 0.7099, 0.0691], ["O", 0.5632, 0.4077, 0.56], ["O", 0.1843, 0.8843, 0.1842], ["O", 0.6366, 0.2523, 0.3629], ["O", 0.7257, 0.7463, 0.2351], ["O", 0.9214, 0.8473, 0.8828], ["O", 0.4171, 0.4182, 0.328], ["O", 0.8044, 0.892, 0.6904], ["Tb", 0.026, 0.9093, 0.2887], ["Tb", 0.8522, 0.1674, 0.6688], ["O", 0.9527, 0.4974, 0.2022], ["O", 0.2413, 0.7117, 0.0361], ["O", 0.4548, 0.7999, 0.2928], ["O", 0.9388, 0.0447, 0.79], ["Tb", 0.2573, 0.0836, 0.1402], ["O", 0.2947, 0.4734, 0.6522], ["Tb", 0.7875, 0.5851, 0.1588], ["Tb", 0.9155, 0.6511, 0.8752], ["Tb", 0.4138, 0.2307, 0.4241], ["Si", 0.9128, 0.4109, 0.7224], ["O", 0.6752, 0.1975, 0.0862], ["O", 0.6692, 0.4885, 0.2945], ["O", 0.2491, 0.0914, 0.4211], ["O", 0.6993, 0.1356, 0.5468], ["Si", 0.7143, 0.7949, 0.6156], ["O", 0.0286, 0.477, 0.6574], ["O", 0.4629, 0.1843, 0.8667], ["Tb", 0.1967, 0.628, 0.7154], ["Tb", 0.8721, 0.1362, 0.1824], ["O", 0.246, 0.3048, 0.4898]]}, "run_times": ["r²SCAN and HSE06 on the channel's crystal in our DFT code (4 atoms): 11 s on 16 vCPUs (Intel Xeon).", "melt, quench and vibrations of the glass with PET-MAD, 6 runs (104 atoms): 1,886 to 2,023 s each on 4 vCPUs (AMD EPYC).", "r²SCAN relaxation of the glass in our DFT code, 6 runs (104 atoms): 145 to 637 s each on 16 vCPUs (AMD EPYC, Intel Xeon).", "levels of the glass in our DFT code, once with HSE06 and twice with dielectric-dependent PBE0, 6 runs (104 atoms): 287 to 531 s each on 16 vCPUs (Intel Xeon).", "melt and quench of the insulator on the channel with PET-MAD, 10 runs (281 atoms): 754 to 1,422 s each on 16 vCPUs (AMD EPYC, Intel Xeon).", "r²SCAN relaxation of the stack in our DFT code, 10 runs (371 atoms): 387 to 1,198 s each on 16 vCPUs (Intel Xeon)."]}